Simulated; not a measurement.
{"formula": "BaTmNpO6", "space_group": "P-31c", "property": "effective masses", "method": {"name": "r²SCAN without spin–orbit coupling or phonons, as the bare bands' conductivity masses, averaged over each edge's carriers at 300 K", "program": "Our DFT code and BoltzTraP2 26.3.1"}, "notes": ["A carrier's mass is the harmonic mean over directions.", "The distance to the next band is the least at one k-point, among the states within 0.1 eV of the edge.", "A density-of-states mass gives the effective density of states at 300 K, and can lie under the conductivity mass where a band isn't parabolic.", "Real 4f levels, which are left out, can lie within the gap, and then take the place of a band edge.", "Values are capped at 50 mₑ. A heavier mass is only rough, and the interpolation's noise can make it far too light.", "In reality an actinide's 5f bands are much changed by spin–orbit coupling and by correlation, which are left out, so the figures for any edge that is made of them are only a rough guide.", "Coordinates of k are in the reciprocal axes of the conventional cell.", "The remaining notes are on the crystal's structure and ground state.", "Tm is calculated as trivalent, with its 4f electrons held in the core, so their moment and levels are left out. Its PAW file is pslibrary's, regenerated with an added f projector that was set by agreement with VASP.", "Tm's empty 4f level may really lie below the conduction band, and narrow the gap.", "Where empty 5f levels set the gap, that in r²SCAN can be far narrower than a hybrid functional's, and we haven't tested it against measurement.", "With spin–orbit coupling a gap in r²SCAN is usually too narrow, so it needn't be nearer the real one than the gap without.", "The ground state's values with spin–orbit coupling are our DFT code's without it, plus the changes that VASP finds in r²SCAN, since our DFT code can't add it with our PAW files that hold 4f electrons in the core."], "caution": "Some of these results are doubtful; see the notes after them.", "structure": {"cell": {"a": 5.759, "c": 10.93}, "sites": [["Ba", "2b", 0, 0, 0], ["Tm", "2c", "1/3", "2/3", 0.25], ["Np", "2d", "2/3", "1/3", 0.25], ["O", "12i", 0.0251, 0.3908, 0.6495]], "relaxed_in": "r²SCAN", "starting_structure": "a calculated one from the Alexandria database"}, "values": {"electron_mass_mₑ": "over 50", "electron_masses_by_direction_mₑ": {"in the ab plane": "over 50", "along c": "over 50"}, "electron_density_of_states_mass_mₑ": 30, "effective_density_of_conduction_states_at_300_K_per_cm3": 4.1e+21, "conduction_bottom_at": "Γ", "distance_to_the_next_conduction_band_eV": 0.0, "hole_mass_mₑ": 4.4, "hole_masses_by_direction_mₑ": {"in the ab plane": 5.7, "along c": 3.0}, "hole_density_of_states_mass_mₑ": 6.3, "effective_density_of_valence_states_at_300_K_per_cm3": 4e+20, "valence_top_at": "near k = (0.67, −0.33, 0.02)", "distance_to_the_next_valence_band_eV": 0.02}, "ground_state": {"method": "r²SCAN", "program": "our DFT code", "energy_above_hull_meV_per_atom": 88, "magnetic_order_without_4f_moments": "none"}, "notes_on_the_results": {"notes": ["Electrons, whose edge lies at Γ: 280 mₑ in the ab plane and 150 along c, with a harmonic mean of 210. Their density-of-states mass, with all bands and valleys, is 29.8 mₑ. At the edge's own wavevector, the next band lies 0.04 eV higher. Among the states within 0.1 eV of the edge, that vertical distance falls to zero.", "HSE06 puts the valence top at Γ, so the holes' masses may differ from these.", "The gap of these bands, 1.51 eV, is well under HSE06's with spin–orbit coupling, 2.84, so their edges may be other states than the real ones, or have other shapes.", "The remaining notes are on the crystal's structure and ground state.", "The ground state's band edges weren't searched for again with spin–orbit coupling, so its gap with that may be too wide."], "on_the_method": {"known_error": "We have no test on bands as narrow as its electrons' and holes', whose masses depend strongly on the functional, and whose real carriers often hop as small polarons."}}, "run_times": {"this_property": ["Our DFT code, r²SCAN single point with band energies, 2 runs (18 atoms, 48 k-points): 15 s (bands at 1 k-point) and 26 s (bands at 28 k-points) on 4 vCPUs (Intel Xeon).", "Our DFT code, r²SCAN single point with band energies, 4 runs (18 atoms, 48 k-points): from 12 s (bands at 73 k-points) to 48 s (bands at 320 k-points) on 16 vCPUs, summing to 1.8 min.", "BoltzTraP2, band interpolation and Boltzmann transport (18 atoms, 8 bands, 224 irreducible k-points): 6 s on 4 vCPUs (Intel Xeon).", "Together these used 32 vCPU-minutes."]}}